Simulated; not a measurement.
{"formula": "BaCuSi2O6", "space_group": "I4/mmm", "property": "altermagnetism and spin splitting", "method": {"name": "r²SCAN", "program": "dft", "known_error": "Its classing of a given order agreed with a second analysis for all 137 antiferromagnets in our tests, so it is as sure as the calculated order and structure."}, "notes": ["These values belong to the calculated collinear order, which may well not be the real one, and another order would have others.", "The remaining notes are on the crystal's structure and ground state.", "r²SCAN can choose the wrong magnetic order, or give one to a crystal that really has none."], "caution": "The crystal's structure or ground state is in some doubt; see the notes after the results.", "values": {"is_altermagnet": false, "largest_spin_moment_within_a_sphere_μB": 0.67}, "structure": {"cell": {"a": 7.117, "c": 10.969}, "sites": [["Ba", "4d", 0, 0.5, 0.25], ["Cu", "4e", 0, 0, 0.3762], ["Si", "8h", 0.2264, 0.2264, 0], ["O", "8i", 0.265, 0, 0], ["O", "16m", 0.1915, 0.1915, 0.3743]], "relaxed_in": "r²SCAN", "starting_structure": "a calculated one from the Materials Project"}, "ground_state": {"method": "r²SCAN", "program": "dft", "energy_above_hull_meV_per_atom": 7, "magnetic_order": "antiferromagnetic"}, "notes_on_the_results": {"notes": ["In the calculated order, spins are opposed in all of the Cu–Cu pairs at 2.72 Å. The real crystal's pattern can be another.", "It isn't an altermagnet, since an inversion takes one spin's atoms to the other's, which makes the two spins' bands the same at every k-point. None of the orders that were searched is one.", "The remaining notes are on the crystal's structure and ground state.", "The crystal lies 7 meV per atom above another structure of this formula, a measured one (COD 2102629) in space group I4_1/acd.", "Without a U, the gap in r²SCAN of a compound with moments on an open d shell can be several times too narrow."]}}